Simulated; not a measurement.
{"title": "Infrared bands before and after a step.", "sort": "first ligand exchange", "process": "Steps of this sort occur in a precursor's half-cycle of atomic layer deposition. These molecules and this surface are one of many combinations that were calculated for comparison, and need not be a working process.", "equation": "N–H* + Hf(NEtMe)₄ → N–Hf(NEtMe)₃* + HNEtMe", "notation": "A star marks what is bound to the surface. NEtMe is ethylmethylamido.", "molecules": ["Hf(NEtMe)₄, tetrakis(ethylmethylamido)hafnium (TEMAH)", "HNEtMe, ethylmethylamine"], "series": [{"series": "on several surfaces: Hf(NEtMe)₄ binds at X–H and loses NEtMe as HNEtMe", "what_changes": "the surface"}, {"what_changes": "the ligand L", "here": "NEtMe"}], "method": {"structures": "The slab was cut from the bulk crystal, with 7 atomic layers and an H-capped back. The lowest 2 layers and their H are held. The top's arrangement is the lowest in DFT of several that annealing with the learned potential PET-MAD-S proposed. The cell has r²SCAN+rVV10's own lattice constants. A learned potential (or in a few steps a rule) proposed the step's product, and r²SCAN+rVV10 in our DFT code relaxed it and the surface before the step. Lower forms may exist. The periodic cell is 10.87 by 10.87 Å at 90°, with about 10 Å of vacuum along z. For this record each method relaxed all but the 32 held atoms again, in that same cell, by our quasi-Newton optimiser on VASP's forces, to 0.015 eV/Å unless a doubt says otherwise.", "dft": "Plane-wave PAW DFT in VASP 6.6.1, with a cutoff of 520 eV, a 2×2 mesh of k-points shifted from Γ by 0.5 and 0.5 of a step, Gaussian smearing of 0.01 eV, a dipole correction, and no spin unless a note says so. A value is r²SCAN+rVV10's unless it names another method.", "vibrations": "Each method's force constants are from central differences of its forces, at ±0.03 Å, or ±0.015 Å for an H on C, N, O, F or another H. Only the atoms whose positions are listed move: the added and the reacting groups, some other groups whose bond to H the step stretches, shortens or turns, and some of the atoms that hold them. The others are held in place, and atoms that a translation of the slab relates share their constants.", "bands": "A band gathers nearby modes with one assignment, and gives their summed intensity and their mean wavenumber, weighted by the intensities of r²SCAN+rVV10's modes. Another method's modes, and those with every moving H replaced by D, are matched by overlap, and left out where that is poor. Modes under 300 cm⁻¹ aren't given, nor the slab's own, nor most that are dark because like groups move out of phase. A band's coupling is the kinetic energy that the held neighbours would have as free masses, as a share of its own. It's stated from 4%, where the band is less sure, and the band is left out from 8%, or from 30% for a ligand's own motion. Some that are given still lie among the slab's own phonons, and would mix with them.", "assignments": "Our code makes the assignments, by each bond's share of the potential energy and the bends' kinetic energies. Shares are rough for bends, and for bonds in a ring or a bridge, so a name with a share under half is unsure too. “On” lists a group's bonded neighbours, and a dash says nothing of a bond's order. Symmetric and antisymmetric compare a bridge's bonds to like atoms, and otherwise the like bonds of the atom that is named first. A skeletal bend changes the directions of the named atom's bonds to heavy atoms. Its share is scaled down above 1100 cm⁻¹, where such motion is mostly recoil. A force constant is the Cartesian one between the bond's two atoms, along the bond, and not a valence one.", "intensities": "An intensity is the usual double-harmonic one, per mole of cells, for only the named directions of the field. The normal one is from the slope of the whole cell's dipole, so it includes the slab's screening, and is that for a field in the vacuum. That slope is found from the forces in fields of ±0.1 V/Å. The in-plane one sums both directions, from PBEsol's Born charges by perturbation theory, with no dipole correction. These are rough on so few k-points, and what their sum misses zero by is taken off the slab's own heavy atoms. ", "anharmonicity": "“With anharmonicity” is an estimate for stretches of H, which takes each bond as a Morse oscillator whose exponent is from DFT's forces at ±0.06 Å, with one exponent for all of a carbon's H. It's rough for hydrogen-bonded groups."}, "known_errors": ["Against 31 measured bands of groups on semiconductors, r²SCAN+rVV10's wavenumbers (with anharmonicity for stretches of H, and otherwise harmonic) are a median 0.6% off, or 12 cm⁻¹, with 12 too high. 30 are within 6%, and the worst is 7% off. Of 23 differences of 20 cm⁻¹ or more between like bands, 23 have the right sign, and their median error is 30%. That passed our marks, which were a median of 2.5%, nine in ten within 6%, four signs in five, and differences to 50%.", "Intensities weren't checked on surfaces. In 21 measured bands of 8 small gases, r²SCAN+rVV10's are a median 18% off, and lie between 0.7 and 1.6 times the measured ones, which are themselves unsure by 10 to 20%.", "The former's intensities of over 10 km/mol changed by a median of under 1% (at most 87%).", "The former's intensities of over 10 km/mol changed by a median 3% (at most 25%).", "Wavenumbers are unscaled, and are for this one structure at rest, with its periodic images moving in phase. Overtones, Fermi resonances, line widths, temperature, other conformers and sites, and coupling to groups that are held are all left out."], "before_the_step": {"moving_atoms": "Si₃N₂H₅", "modes_given": "15 of 30", "bands": [{"assignment": "antisymmetric N–H stretch of NH₂ on Si", "at": "N83 N86", "modes": 2, "harmonic_per_cm": {"r²SCAN+rVV10": 3568, "rev-vdW-DF2": 3456, "PBEsol": 3485}, "with_anharmonicity_per_cm": 3409, "harmonic_with_D_per_cm": 2629, "normal_intensity_km_per_mol": {"r²SCAN+rVV10": 1.9, "rev-vdW-DF2": 1.8, "PBEsol": 1.6}, "bond_Å": {"r²SCAN+rVV10": 1.013, "rev-vdW-DF2": 1.023, "PBEsol": 1.024}, "force_constant_eV_per_Å2": 41.3}, {"assignment": "symmetric N–H stretch of NH₂ on Si", "at": "N83 N86", "modes": 2, "harmonic_per_cm": {"r²SCAN+rVV10": 3479, "rev-vdW-DF2": 3368, "PBEsol": 3391}, "with_anharmonicity_per_cm": 3320, "harmonic_with_D_per_cm": 2515, "bond_Å": {"r²SCAN+rVV10": 1.014, "rev-vdW-DF2": 1.024, "PBEsol": 1.024}, "force_constant_eV_per_Å2": 41.3}, {"assignment": "Si–H stretch of SiH on three Si", "at": "Si54", "modes": 1, "harmonic_per_cm": {"r²SCAN+rVV10": 2123, "rev-vdW-DF2": 2047, "PBEsol": 2063}, "with_anharmonicity_per_cm": 2041, "harmonic_with_D_per_cm": 1527, "bond_Å": {"r²SCAN+rVV10": 1.498, "rev-vdW-DF2": 1.511, "PBEsol": 1.512}, "force_constant_eV_per_Å2": 15.5}, {"assignment": "scissor of NH₂ on Si", "at": "N83 N86", "modes": 2, "harmonic_per_cm": {"r²SCAN+rVV10": 1569, "rev-vdW-DF2": 1525, "PBEsol": 1502}, "harmonic_with_D_per_cm": 1164}, {"assignment": "rock of NH₂ on Si", "at": "N83 N86", "modes": 2, "harmonic_per_cm": {"r²SCAN+rVV10": 874, "rev-vdW-DF2": 846, "PBEsol": 835}, "harmonic_with_D_per_cm": 663, "normal_intensity_km_per_mol": {"r²SCAN+rVV10": 0.1, "rev-vdW-DF2": 0.2, "PBEsol": 0.1}}, {"assignment": "Si–N stretch of NH₂ on Si", "at": "N83 N86", "modes": 2, "harmonic_per_cm": {"r²SCAN+rVV10": 811, "rev-vdW-DF2": 782, "PBEsol": 794}, "range_per_cm": [799, 811], "harmonic_with_D_per_cm": 768, "bond_Å": {"r²SCAN+rVV10": 1.743, "rev-vdW-DF2": 1.758, "PBEsol": 1.751}, "force_constant_eV_per_Å2": 19.9}, {"assignment": "bend of SiH on three Si", "at": "Si54", "modes": 2, "harmonic_per_cm": {"r²SCAN+rVV10": 620, "rev-vdW-DF2": 591, "PBEsol": 582}, "range_per_cm": [609, 623], "harmonic_with_D_per_cm": 462, "normal_intensity_km_per_mol": {"r²SCAN+rVV10": 0.1, "rev-vdW-DF2": 0.1, "PBEsol": 0.0}}, {"assignment": "wag of NH₂ on Si", "at": "N83 N86", "modes": 2, "harmonic_per_cm": {"r²SCAN+rVV10": 534, "rev-vdW-DF2": 525, "PBEsol": 522}, "range_per_cm": [534, 543], "harmonic_with_D_per_cm": 431}], "agreement": "rev-vdW-DF2's wavenumbers lie a mean 3.2% below r²SCAN+rVV10's, and it agrees on the order of 4 of 4 pairs of bands 20 to 200 cm⁻¹ apart. PBEsol's wavenumbers lie a mean 3.4% below r²SCAN+rVV10's, and it agrees on the order of 4 of 4 pairs of bands 20 to 200 cm⁻¹ apart.", "positions_Å": "Si54 10.36 8.66 13.68; Si55 8.68 10.39 13.71; Si56 11.39 13.11 13.71; H82 10.74 8.28 15.08; N83 8.37 10.88 15.36; H84 7.95 10.18 15.96; H85 7.87 11.76 15.48; N86 11.09 13.60 15.36; H87 10.68 12.90 15.96; H88 10.59 14.47 15.48"}, "after_the_step": {"moving_atoms": "HfSi₃C₉H₂₈N₅", "modes_given": "96 of 138", "bands": [{"assignment": "N–H stretch of NH on Hf and Si", "at": "N86", "modes": 1, "harmonic_per_cm": {"r²SCAN+rVV10": 3469, "rev-vdW-DF2": 3364, "PBEsol": 3395}, "with_anharmonicity_per_cm": 3309, "harmonic_with_D_per_cm": 2534, "normal_intensity_km_per_mol": {"r²SCAN+rVV10": 0.0, "rev-vdW-DF2": 0.0, "PBEsol": 0.1}, "bond_Å": {"r²SCAN+rVV10": 1.018, "rev-vdW-DF2": 1.028, "PBEsol": 1.028}, "force_constant_eV_per_Å2": 40.5}, {"assignment": "antisymmetric N–H stretch of NH₂ on Hf and Si", "at": "N83", "modes": 1, "harmonic_per_cm": {"r²SCAN+rVV10": 3461, "rev-vdW-DF2": 3350, "PBEsol": 3379}, "with_anharmonicity_per_cm": 3300, "harmonic_with_D_per_cm": 2545, "normal_intensity_km_per_mol": {"r²SCAN+rVV10": 0.1, "rev-vdW-DF2": 0.1, "PBEsol": 0.0}, "bond_Å": {"r²SCAN+rVV10": 1.021, "rev-vdW-DF2": 1.031, "PBEsol": 1.031}, "force_constant_eV_per_Å2": 38.7}, {"assignment": "symmetric N–H stretch of NH₂ on Hf and Si", "at": "N83", "modes": 1, "harmonic_per_cm": {"r²SCAN+rVV10": 3391, "rev-vdW-DF2": 3283, "PBEsol": 3304}, "with_anharmonicity_per_cm": 3230, "harmonic_with_D_per_cm": 2453, "normal_intensity_km_per_mol": {"r²SCAN+rVV10": 0.6, "rev-vdW-DF2": 0.4, "PBEsol": 1.4}, "bond_Å": {"r²SCAN+rVV10": 1.021, "rev-vdW-DF2": 1.031, "PBEsol": 1.031}, "force_constant_eV_per_Å2": 38.7}, {"assignment": "antisymmetric C–H stretch of CH₃ on C", "at": "C102 C114 C126", "modes": 6, "harmonic_per_cm": {"r²SCAN+rVV10": 3086, "rev-vdW-DF2": 2998, "PBEsol": 3020}, "range_per_cm": [3067, 3099], "with_anharmonicity_per_cm": 2957, "harmonic_with_D_per_cm": 2285, "normal_intensity_km_per_mol": {"r²SCAN+rVV10": 26, "rev-vdW-DF2": 32, "PBEsol": 24}, "in_plane_intensity_km_per_mol": {"PBEsol": 140}, "bond_Å": {"r²SCAN+rVV10": 1.094, "rev-vdW-DF2": 1.103, "PBEsol": 1.104}, "force_constant_eV_per_Å2": 29.6}, {"assignment": "antisymmetric C–H stretch of CH₃ on N", "at": "C105 C117 C129", "modes": 3, "harmonic_per_cm": {"r²SCAN+rVV10": 3058, "rev-vdW-DF2": 2975, "PBEsol": 2988}, "range_per_cm": [3047, 3078], "by_field_per_cm": {"normal": 3066, "in_plane": 3056}, "with_anharmonicity_per_cm": 2923, "harmonic_with_D_per_cm": 2259, "normal_intensity_km_per_mol": {"r²SCAN+rVV10": 16, "rev-vdW-DF2": 5.5, "PBEsol": 4.8}, "in_plane_intensity_km_per_mol": {"PBEsol": 91}, "bond_Å": {"r²SCAN+rVV10": 1.095, "rev-vdW-DF2": 1.104, "PBEsol": 1.105}, "force_constant_eV_per_Å2": 29.0}, {"assignment": "symmetric C–H stretch of CH₃ on C", "at": "C102 C114 C126", "modes": 3, "harmonic_per_cm": {"r²SCAN+rVV10": 3004, "rev-vdW-DF2": 2923, "PBEsol": 2939}, "range_per_cm": [2995, 3013], "by_field_per_cm": {"normal": 3012, "in_plane": 3002}, "with_anharmonicity_per_cm": 2874, "harmonic_with_D_per_cm": 2159, "normal_intensity_km_per_mol": {"r²SCAN+rVV10": 20, "rev-vdW-DF2": 21, "PBEsol": 18}, "in_plane_intensity_km_per_mol": {"PBEsol": 140}, "bond_Å": {"r²SCAN+rVV10": 1.094, "rev-vdW-DF2": 1.104, "PBEsol": 1.104}, "force_constant_eV_per_Å2": 29.5}, {"assignment": "C–H stretch of CH₂ on C and N", "at": "C103 C115 C127", "modes": 3, "harmonic_per_cm": {"r²SCAN+rVV10": 2999, "rev-vdW-DF2": 2921, "PBEsol": 2928}, "range_per_cm": [2983, 3014], "by_field_per_cm": {"normal": 3004, "in_plane": 2998}, "with_anharmonicity_per_cm": 2867, "harmonic_with_D_per_cm": 2215, "normal_intensity_km_per_mol": {"r²SCAN+rVV10": 12, "rev-vdW-DF2": 5.1, "PBEsol": 5.9}, "in_plane_intensity_km_per_mol": {"PBEsol": 43}, "bond_Å": {"r²SCAN+rVV10": 1.099, "rev-vdW-DF2": 1.107, "PBEsol": 1.109}, "force_constant_eV_per_Å2": 28.0}, {"assignment": "antisymmetric C–H stretch of CH₃ on N", "at": "C105 C117 C129", "modes": 3, "harmonic_per_cm": {"r²SCAN+rVV10": 2968, "rev-vdW-DF2": 2883, "PBEsol": 2900}, "range_per_cm": [2966, 2973], "with_anharmonicity_per_cm": 2835, "harmonic_with_D_per_cm": 2196, "normal_intensity_km_per_mol": {"r²SCAN+rVV10": 36, "rev-vdW-DF2": 39, "PBEsol": 33}, "in_plane_intensity_km_per_mol": {"PBEsol": 130}, "bond_Å": {"r²SCAN+rVV10": 1.101, "rev-vdW-DF2": 1.111, "PBEsol": 1.112}, "force_constant_eV_per_Å2": 27.1}, {"assignment": "symmetric C–H stretch of CH₃ on N", "at": "C105 C117 C129", "modes": 3, "harmonic_per_cm": {"r²SCAN+rVV10": 2928, "rev-vdW-DF2": 2844, "PBEsol": 2851}, "range_per_cm": [2922, 2932], "by_field_per_cm": {"normal": 2924, "in_plane": 2929}, "with_anharmonicity_per_cm": 2792, "harmonic_with_D_per_cm": 2103, "normal_intensity_km_per_mol": {"r²SCAN+rVV10": 98, "rev-vdW-DF2": 93, "PBEsol": 90}, "in_plane_intensity_km_per_mol": {"PBEsol": 310}, "bond_Å": {"r²SCAN+rVV10": 1.102, "rev-vdW-DF2": 1.111, "PBEsol": 1.113}, "force_constant_eV_per_Å2": 27.0}, {"assignment": "C–H stretch of CH₂ on C and N", "at": "C103 C115 C127", "modes": 3, "harmonic_per_cm": {"r²SCAN+rVV10": 2893, "rev-vdW-DF2": 2810, "PBEsol": 2826}, "range_per_cm": [2890, 2906], "by_field_per_cm": {"normal": 2901, "in_plane": 2891}, "with_anharmonicity_per_cm": 2760, "harmonic_with_D_per_cm": 2113, "normal_intensity_km_per_mol": {"r²SCAN+rVV10": 49, "rev-vdW-DF2": 50, "PBEsol": 49}, "in_plane_intensity_km_per_mol": {"PBEsol": 250}, "bond_Å": {"r²SCAN+rVV10": 1.106, "rev-vdW-DF2": 1.116, "PBEsol": 1.117}, "force_constant_eV_per_Å2": 26.0}, {"assignment": "Si–H stretch of SiH on three Si", "at": "Si54", "modes": 1, "harmonic_per_cm": {"r²SCAN+rVV10": 2181, "rev-vdW-DF2": 2102, "PBEsol": 2088}, "with_anharmonicity_per_cm": 2103, "harmonic_with_D_per_cm": 1568, "bond_Å": {"r²SCAN+rVV10": 1.49, "rev-vdW-DF2": 1.503, "PBEsol": 1.508}, "force_constant_eV_per_Å2": 16.2}, {"assignment": "scissor of NH₂ on Hf and Si", "at": "N83", "modes": 1, "harmonic_per_cm": {"r²SCAN+rVV10": 1566, "rev-vdW-DF2": 1524, "PBEsol": 1496}, "harmonic_with_D_per_cm": 1148, "normal_intensity_km_per_mol": {"r²SCAN+rVV10": 1.7, "rev-vdW-DF2": 1.1, "PBEsol": 2.0}}, {"assignment": "antisymmetric deformation of CH₃ on C", "at": "C102 C114 C126", "share_percent": 61, "mixed_with": "antisymmetric deformation of CH₃ on N (17%); scissor of CH₂ on C and N (17%)", "modes": 7, "harmonic_per_cm": {"r²SCAN+rVV10": 1485, "rev-vdW-DF2": 1441, "PBEsol": 1418}, "range_per_cm": [1460, 1495], "harmonic_with_D_per_cm": 1066, "normal_intensity_km_per_mol": {"r²SCAN+rVV10": 7.0, "rev-vdW-DF2": 7.0, "PBEsol": 9.8}, "in_plane_intensity_km_per_mol": {"PBEsol": 45}}, {"assignment": "antisymmetric deformation of CH₃ on N", "at": "C105 C117 C129", "share_percent": 71, "mixed_with": "antisymmetric deformation of CH₃ on C (17%)", "modes": 6, "harmonic_per_cm": {"r²SCAN+rVV10": 1480, "rev-vdW-DF2": 1435, "PBEsol": 1412}, "range_per_cm": [1454, 1504], "by_field_per_cm": {"normal": 1470, "in_plane": 1481}, "harmonic_with_D_per_cm": 1061, "normal_intensity_km_per_mol": {"r²SCAN+rVV10": 5.6, "rev-vdW-DF2": 4.5, "PBEsol": 5.1}, "in_plane_intensity_km_per_mol": {"PBEsol": 39}}, {"assignment": "scissor of CH₂ on C and N", "at": "C103 C115", "share_percent": 65, "mixed_with": "antisymmetric deformation of CH₃ on C (23%)", "modes": 2, "harmonic_per_cm": {"r²SCAN+rVV10": 1461, "rev-vdW-DF2": 1419, "PBEsol": 1393}, "range_per_cm": [1459, 1464], "harmonic_with_D_per_cm": 1060, "normal_intensity_km_per_mol": {"r²SCAN+rVV10": 4.3, "rev-vdW-DF2": 2.9, "PBEsol": 2.9}, "in_plane_intensity_km_per_mol": {"PBEsol": 1.5}}, {"assignment": "umbrella of CH₃ on N", "at": "C105 C117 C129", "modes": 3, "harmonic_per_cm": {"r²SCAN+rVV10": 1434, "rev-vdW-DF2": 1396, "PBEsol": 1370}, "range_per_cm": [1428, 1436], "normal_intensity_km_per_mol": {"r²SCAN+rVV10": 1.0, "rev-vdW-DF2": 1.1, "PBEsol": 1.9}, "in_plane_intensity_km_per_mol": {"PBEsol": 14}}, {"assignment": "umbrella of CH₃ on C", "at": "C102 C114 C126", "share_percent": 69, "mixed_with": "wag of CH₂ on C and N (22%)", "modes": 3, "harmonic_per_cm": {"r²SCAN+rVV10": 1376, "rev-vdW-DF2": 1342, "PBEsol": 1321}, "range_per_cm": [1368, 1377], "normal_intensity_km_per_mol": {"r²SCAN+rVV10": 9.9, "rev-vdW-DF2": 8.9, "PBEsol": 10}, "in_plane_intensity_km_per_mol": {"PBEsol": 90}}, {"assignment": "wag of CH₂ on C and N", "at": "C103 C115 C127", "share_percent": 54, "mixed_with": "umbrella of CH₃ on C (29%)", "modes": 3, "harmonic_per_cm": {"r²SCAN+rVV10": 1374, "rev-vdW-DF2": 1336, "PBEsol": 1319}, "range_per_cm": [1361, 1381], "normal_intensity_km_per_mol": {"r²SCAN+rVV10": 1.5, "rev-vdW-DF2": 1.1, "PBEsol": 2.4}, "in_plane_intensity_km_per_mol": {"PBEsol": 70}}, {"assignment": "twist of CH₂ on C and N", "at": "C103 C115 C127", "share_percent": 59, "mixed_with": "wag of CH₂ on C and N (16%)", "modes": 3, "harmonic_per_cm": {"r²SCAN+rVV10": 1325, "rev-vdW-DF2": 1285, "PBEsol": 1272}, "range_per_cm": [1320, 1334], "normal_intensity_km_per_mol": {"r²SCAN+rVV10": 3.8, "rev-vdW-DF2": 4.0, "PBEsol": 4.2}, "in_plane_intensity_km_per_mol": {"PBEsol": 32}}, {"assignment": "rock of CH₃ on N", "at": "C105 C117 C129", "share_percent": 32, "mixed_with": "rock of CH₃ on C (23%); rock of CH₂ on C and N (21%)", "modes": 3, "harmonic_per_cm": {"r²SCAN+rVV10": 1221, "rev-vdW-DF2": 1185, "PBEsol": 1176}, "range_per_cm": [1216, 1227], "normal_intensity_km_per_mol": {"r²SCAN+rVV10": 9.1, "rev-vdW-DF2": 8.4, "PBEsol": 7.3}, "in_plane_intensity_km_per_mol": {"PBEsol": 120}}, {"assignment": "N–C stretch of CH₂ on C and N", "at": "C103 C115 C127", "share_percent": 38, "mixed_with": "N–C stretch of CH₃ on N (34%)", "modes": 3, "harmonic_per_cm": {"r²SCAN+rVV10": 1173, "rev-vdW-DF2": 1147, "PBEsol": 1171}, "range_per_cm": [1166, 1182], "by_field_per_cm": {"normal": 1167, "in_plane": 1173}, "harmonic_with_D_per_cm": 1163, "normal_intensity_km_per_mol": {"r²SCAN+rVV10": 9.8, "rev-vdW-DF2": 9.2, "PBEsol": 14}, "in_plane_intensity_km_per_mol": {"PBEsol": 190}, "bond_Å": {"r²SCAN+rVV10": 1.453, "rev-vdW-DF2": 1.458, "PBEsol": 1.45}, "force_constant_eV_per_Å2": 18.6}, {"assignment": "rock of CH₃ on N", "at": "C105 C117 C129", "share_percent": 54, "mixed_with": "rock of CH₃ on C (19%)", "modes": 6, "harmonic_per_cm": {"r²SCAN+rVV10": 1112, "rev-vdW-DF2": 1080, "PBEsol": 1067}, "range_per_cm": [1091, 1130], "harmonic_with_D_per_cm": 880, "normal_intensity_km_per_mol": {"r²SCAN+rVV10": 3.1, "rev-vdW-DF2": 2.6, "PBEsol": 2.2}, "in_plane_intensity_km_per_mol": {"PBEsol": 8.2}}, {"assignment": "rock of CH₃ on C", "at": "C102 C126", "share_percent": 33, "mixed_with": "C–C stretch of CH₃ on C (30%)", "modes": 2, "harmonic_per_cm": {"r²SCAN+rVV10": 1066, "rev-vdW-DF2": 1038, "PBEsol": 1041}, "range_per_cm": [1063, 1069], "harmonic_with_D_per_cm": 900, "normal_intensity_km_per_mol": {"r²SCAN+rVV10": 1.9, "rev-vdW-DF2": 4.2, "PBEsol": 1.8}, "in_plane_intensity_km_per_mol": {"PBEsol": 7.7}}, {"assignment": "C–C stretch of CH₃ on C", "at": "C114", "share_percent": 33, "mixed_with": "rock of CH₃ on C (26%)", "modes": 1, "harmonic_per_cm": {"r²SCAN+rVV10": 1063, "rev-vdW-DF2": 1035, "PBEsol": 1038}, "normal_intensity_km_per_mol": {"r²SCAN+rVV10": 4.2, "rev-vdW-DF2": 1.4, "PBEsol": 1.7}, "in_plane_intensity_km_per_mol": {"PBEsol": 0.5}, "bond_Å": {"r²SCAN+rVV10": 1.529, "rev-vdW-DF2": 1.534, "PBEsol": 1.527}, "force_constant_eV_per_Å2": 16.7}, {"assignment": "N–C stretch of CH₃ on N", "at": "C105 C117", "share_percent": 32, "mixed_with": "C–C stretch of CH₃ on C (23%); N–C stretch of CH₂ on C and N (17%)", "modes": 2, "harmonic_per_cm": {"r²SCAN+rVV10": 997, "rev-vdW-DF2": 974, "PBEsol": 990}, "range_per_cm": [994, 1010], "by_field_per_cm": {"normal": 1002, "in_plane": 997}, "normal_intensity_km_per_mol": {"r²SCAN+rVV10": 12, "rev-vdW-DF2": 6.9, "PBEsol": 17}, "in_plane_intensity_km_per_mol": {"PBEsol": 130}, "bond_Å": {"r²SCAN+rVV10": 1.45, "rev-vdW-DF2": 1.455, "PBEsol": 1.445}, "force_constant_eV_per_Å2": 19.7}, {"assignment": "bend of NH on Hf and Si", "at": "N86", "share_percent": 36, "mixed_with": "N–C stretch of CH₃ on N (18%)", "modes": 2, "harmonic_per_cm": {"r²SCAN+rVV10": 992, "rev-vdW-DF2": 971, "PBEsol": 967}, "harmonic_with_D_per_cm": 745}, {"assignment": "twist of NH₂ on Hf and Si", "at": "N83", "share_percent": 78, "modes": 1, "harmonic_per_cm": {"r²SCAN+rVV10": 940, "rev-vdW-DF2": 921, "PBEsol": 905}, "harmonic_with_D_per_cm": 692, "normal_intensity_km_per_mol": {"r²SCAN+rVV10": 0.1, "rev-vdW-DF2": 1.0, "PBEsol": 0.7}}, {"assignment": "C–C stretch of CH₃ on C", "at": "C114 C126", "share_percent": 29, "mixed_with": "N–C stretch of CH₂ on C and N (17%)", "modes": 2, "harmonic_per_cm": {"r²SCAN+rVV10": 883, "rev-vdW-DF2": 862, "PBEsol": 870}, "range_per_cm": [881, 891], "harmonic_with_D_per_cm": 732, "normal_intensity_km_per_mol": {"r²SCAN+rVV10": 28, "rev-vdW-DF2": 5.0, "PBEsol": 0.1}, "in_plane_intensity_km_per_mol": {"PBEsol": 99}, "bond_Å": {"r²SCAN+rVV10": 1.529, "rev-vdW-DF2": 1.535, "PBEsol": 1.526}, "force_constant_eV_per_Å2": 16.9}, {"assignment": "wag of NH₂ on Hf and Si", "at": "N83", "share_percent": 23, "mixed_with": "C–C stretch of CH₃ on C (22%); N–C stretch of CH₂ on C and N (17%)", "modes": 1, "harmonic_per_cm": {"r²SCAN+rVV10": 879, "rev-vdW-DF2": 860}}, {"assignment": "N–C stretch of CH₂ on C and N", "at": "C103", "share_percent": 23, "mixed_with": "C–C stretch of CH₃ on C (21%); wag of NH₂ on Hf and Si (20%)", "modes": 1, "harmonic_per_cm": {"r²SCAN+rVV10": 874, "rev-vdW-DF2": 853, "PBEsol": 862}, "normal_intensity_km_per_mol": {"r²SCAN+rVV10": 6.5, "rev-vdW-DF2": 0.5, "PBEsol": 10}, "in_plane_intensity_km_per_mol": {"PBEsol": 59}, "bond_Å": {"r²SCAN+rVV10": 1.456, "rev-vdW-DF2": 1.46, "PBEsol": 1.452}, "force_constant_eV_per_Å2": 18.5}, {"assignment": "Si–N stretch of NH on Hf and Si", "at": "N86", "share_percent": 72, "modes": 1, "harmonic_per_cm": {"r²SCAN+rVV10": 857, "rev-vdW-DF2": 827}, "bond_Å": {"r²SCAN+rVV10": 1.721, "rev-vdW-DF2": 1.735, "PBEsol": 1.728}, "force_constant_eV_per_Å2": 20.3}, {"assignment": "rock of CH₃ on C", "at": "C114 C126", "share_percent": 47, "mixed_with": "rock of CH₂ on C and N (44%)", "modes": 2, "harmonic_per_cm": {"r²SCAN+rVV10": 789, "rev-vdW-DF2": 768, "PBEsol": 755}, "harmonic_with_D_per_cm": 583, "normal_intensity_km_per_mol": {"r²SCAN+rVV10": 1.6, "rev-vdW-DF2": 1.3, "PBEsol": 1.1}, "in_plane_intensity_km_per_mol": {"PBEsol": 5.6}}, {"assignment": "rock of CH₂ on C and N", "at": "C103", "share_percent": 46, "mixed_with": "rock of CH₃ on C (45%)", "modes": 1, "harmonic_per_cm": {"r²SCAN+rVV10": 784, "rev-vdW-DF2": 768, "PBEsol": 752}, "harmonic_with_D_per_cm": 580, "normal_intensity_km_per_mol": {"r²SCAN+rVV10": 0.0, "rev-vdW-DF2": 0.0, "PBEsol": 0.0}, "in_plane_intensity_km_per_mol": {"PBEsol": 4.9}}, {"assignment": "Si–N stretch of NH₂ on Hf and Si", "at": "N83", "modes": 1, "harmonic_per_cm": {"r²SCAN+rVV10": 716, "rev-vdW-DF2": 687, "PBEsol": 693}, "harmonic_with_D_per_cm": 703, "bond_Å": {"r²SCAN+rVV10": 1.797, "rev-vdW-DF2": 1.812, "PBEsol": 1.806}, "force_constant_eV_per_Å2": 14.3}, {"assignment": "bend of SiH on three Si", "at": "Si54", "modes": 2, "harmonic_per_cm": {"r²SCAN+rVV10": 608, "rev-vdW-DF2": 582, "PBEsol": 570}, "range_per_cm": [600, 619], "harmonic_with_D_per_cm": 452, "normal_intensity_km_per_mol": {"r²SCAN+rVV10": 0.7, "rev-vdW-DF2": 0.8, "PBEsol": 0.3}}, {"assignment": "antisymmetric Hf–N stretch of N on two C and Hf", "at": "N116 N128", "share_percent": 28, "mixed_with": "rock of CH₃ on C (18%); rock of CH₃ on N (16%)", "modes": 1, "harmonic_per_cm": {"r²SCAN+rVV10": 568, "rev-vdW-DF2": 552, "PBEsol": 549}, "harmonic_with_D_per_cm": 490, "bond_Å": {"r²SCAN+rVV10": 2.056, "rev-vdW-DF2": 2.066, "PBEsol": 2.054}, "force_constant_eV_per_Å2": 15.6}, {"assignment": "Hf–N stretch of N on two C and Hf", "at": "N104 N116 N128", "share_percent": 28, "mixed_with": "rock of CH₃ on C (17%); rock of CH₃ on N (17%)", "modes": 2, "harmonic_per_cm": {"r²SCAN+rVV10": 564, "rev-vdW-DF2": 549, "PBEsol": 545}, "range_per_cm": [550, 573], "harmonic_with_D_per_cm": 488, "bond_Å": {"r²SCAN+rVV10": 2.065, "rev-vdW-DF2": 2.075, "PBEsol": 2.063}, "force_constant_eV_per_Å2": 14.8}, {"assignment": "rock of NH₂ on Hf and Si", "at": "N83", "share_percent": 67, "mixed_with": "twist of NH₂ on Hf and Si (18%)", "modes": 1, "harmonic_per_cm": {"r²SCAN+rVV10": 499, "rev-vdW-DF2": 487, "PBEsol": 469}, "harmonic_with_D_per_cm": 411, "normal_intensity_km_per_mol": {"r²SCAN+rVV10": 1.8, "rev-vdW-DF2": 1.3, "PBEsol": 1.2}}, {"assignment": "Hf–N stretch of NH on Hf and Si", "at": "N86", "modes": 1, "harmonic_per_cm": {"r²SCAN+rVV10": 467, "rev-vdW-DF2": 453, "PBEsol": 450}, "harmonic_with_D_per_cm": 438, "bond_Å": {"r²SCAN+rVV10": 2.116, "rev-vdW-DF2": 2.125, "PBEsol": 2.115}, "force_constant_eV_per_Å2": 10.7}, {"assignment": "skeletal bend at N on two C and Hf", "at": "N104 N116 N128", "share_percent": 44, "mixed_with": "skeletal bend at Hf on five N (23%)", "modes": 3, "harmonic_per_cm": {"r²SCAN+rVV10": 427, "rev-vdW-DF2": 416, "PBEsol": 412}, "range_per_cm": [413, 438], "by_field_per_cm": {"normal": 432, "in_plane": 426}, "harmonic_with_D_per_cm": 382}, {"assignment": "torsion of CH₃ on C", "at": "C114", "share_percent": 43, "mixed_with": "motion of the slab's own bonds (21%)", "coupling_percent": 6, "modes": 1, "harmonic_per_cm": {"r²SCAN+rVV10": 315, "rev-vdW-DF2": 301, "PBEsol": 292}, "harmonic_with_D_per_cm": 249, "normal_intensity_km_per_mol": {"r²SCAN+rVV10": 0.2, "rev-vdW-DF2": 0.3, "PBEsol": 0.5}, "in_plane_intensity_km_per_mol": {"PBEsol": 9.8}, "lower_modes": "Most of the intensity with this assignment is in modes under 300 cm⁻¹, which aren't given, if all three directions of the field are summed."}], "strongest_left_out_for_their_coupling": ["Hf–N stretch of N on two C and Hf"], "agreement": "PBEsol's wavenumbers lie a mean 3.3% below r²SCAN+rVV10's, and it agrees on the order of 114 of 114 pairs of bands 20 to 200 cm⁻¹ apart."}, "difference_spectrum": {"about": "r²SCAN+rVV10's harmonic spectrum of the moving groups alone, after the step less before, for a field along the normal, with Gaussian lines 20 cm⁻¹ wide at half height. These are its largest peaks above 1040 cm⁻¹ that come from the bands given, each as the km/mol of one line of the same height. A band that only shifts makes a loss beside a gain, though one of the two can be too low or too weak to be listed. Gases aren't included. Nor are any groups that were held, whose intensities can change by as much or more, as an adsorbate screens or turns them.", "peaks": [{"per_cm": 3479, "mostly": "symmetric N–H stretch of NH₂ on Si"}, {"per_cm": 3081, "mostly": "antisymmetric C–H stretch of CH₃ on N"}, {"per_cm": 3011, "gain": 27, "mostly": "symmetric C–H stretch of CH₃ on C"}, {"per_cm": 2970, "gain": 33, "mostly": "antisymmetric C–H stretch of CH₃ on N"}, {"per_cm": 2923, "gain": 95, "mostly": "symmetric C–H stretch of CH₃ on N"}, {"per_cm": 2181, "mostly": "Si–H stretch of SiH on three Si"}, {"per_cm": 2123, "mostly": "Si–H stretch of SiH on three Si"}, {"per_cm": 1569, "mostly": "scissor of NH₂ on Si"}, {"per_cm": 1465, "gain": 8.8, "mostly": "scissor of CH₂ on C and N"}, {"per_cm": 1375, "gain": 11, "mostly": "umbrella of CH₃ on C"}, {"per_cm": 1225, "gain": 8.9, "mostly": "rock of CH₃ on N"}, {"per_cm": 1167, "gain": 9.6, "mostly": "N–C stretch of CH₂ on C and N"}], "held_groups": "By PBEsol's forces in fields of ±0.1 V/Å, and with each bond as a local mode, the held bonds' stretches' summed normal intensity goes from 8 to 18 km/mol for 4 N–H and from 52 to 33 km/mol for 3 Si–H."}, "run_times": ["r²SCAN+rVV10 relaxation in VASP, after a rough warm-up in PBEsol, 2 runs (88 to 124 atoms): 265 to 2,160 s each on 32 vCPUs (AMD EPYC).", "r²SCAN+rVV10 force constants and dipole derivatives by finite differences in VASP, after a rough warm-up in PBEsol, 15 runs (88 to 124 atoms): 958 to 11,118 s each on 32 vCPUs (AMD EPYC, Intel Xeon).", "r²SCAN+rVV10 forces in two fields along the normal in VASP, after a rough warm-up in PBEsol, 2 runs (88 to 124 atoms): 362 to 1,196 s each on 32 vCPUs (AMD EPYC).", "rev-vdW-DF2 relaxation in VASP, after a rough warm-up in PBEsol, 2 runs (88 to 124 atoms): 705 to 1,979 s each on 16 vCPUs (AMD EPYC).", "rev-vdW-DF2 force constants and dipole derivatives by finite differences in VASP, after a rough warm-up in PBEsol, 9 runs (88 to 124 atoms): 680 to 14,665 s each on 16 vCPUs (AMD EPYC).", "rev-vdW-DF2 forces in two fields along the normal in VASP, after a rough warm-up in PBEsol, 2 runs (88 to 124 atoms): 459 to 787 s each on 16 vCPUs (AMD EPYC).", "PBEsol relaxation in VASP, after a rough warm-up in PBEsol, 2 runs (88 to 124 atoms): 261 to 2,470 s each on 16 vCPUs (AMD EPYC).", "PBEsol force constants and dipole derivatives by finite differences in VASP, after a rough warm-up in PBEsol, 9 runs (88 to 124 atoms): 973 to 8,987 s each on 16 vCPUs (AMD EPYC, Intel Xeon).", "PBEsol Born charges by perturbation theory in VASP, after a rough warm-up in PBEsol, 2 runs (88 to 124 atoms): 1,321 to 2,536 s each on 16 vCPUs (AMD EPYC).", "PBEsol forces in two fields along the normal in VASP, after a rough warm-up in PBEsol, 2 runs (88 to 124 atoms): 426 to 661 s each on 16 vCPUs (AMD EPYC, Intel Xeon)."]}